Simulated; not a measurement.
{"formula": "SnSeS", "space_group": "P6_3mc", "property": "refractive index and optical absorption", "method": {"name": "r²SCAN+rVV10 by independent particles, moved to HSE06's gap, without excitons, local fields, phonons or spin–orbit coupling", "program": "dft", "known_error": "In our tests on 54 crystals with direct gaps over 1.2 eV, it missed the refractive index measured below the gap by 3% on average, while Abbe numbers were about a quarter too high, and absorption near the edge was often only half the measured."}, "notes": ["Local fields would lower the index and the absorption most for light polarised perpendicular to its layers. In our tests on four layered semiconductors, that index less the one within the layers was 0.2 to 0.6 too high, so a large birefringence may be half the real one, and a small one many times too small or of the wrong sign.", "The onsets share the error of HSE06's gap. In our tests on 150 semiconductors to which it gave 1 to 4 eV, HSE06 missed the measured gap by 0.3 eV on average, and was up to about 1 eV too narrow in ionic ones.", "The remaining notes are on the crystal's structure and ground state.", "With spin–orbit coupling a gap in r²SCAN+rVV10 is usually too narrow, so it needn't be nearer the real one than the gap without."], "caution": "Some of these results are doubtful; see the notes after them.", "structure": {"cell": {"a": 3.745, "c": 12.157}, "sites": [["Sn", "2b", "1/3", "2/3", 0], ["Se", "2a", 0, 0, 0.131], ["S", "2b", "1/3", "2/3", 0.3809]], "relaxed_in": "r²SCAN+rVV10", "starting_structure": "a calculated one from the Open Quantum Materials Database"}, "values": {"refractive_index_at_long_wavelengths": 2.86, "electronic_permittivity": 8.17, "refractive_index_at_589_nm": 3.31, "refractive_index_at_589_nm_by_polarisation": {"across c": 3.34, "along c": 3.26}, "birefringence_at_long_wavelengths": 0.103, "birefringence_at_589_nm": 0.076, "abbe_number": null, "onset_of_direct_absorption_at_1_per_μm_eV": 2.14, "onset_above_band_gap_eV": 0.69, "onset_of_direct_absorption_at_10_per_μm_eV": 2.51, "direct_absorption_at_589_nm_per_μm": 0.55, "efficiency_of_an_ideal_solar_cell_0.5_μm_thick_by_direct_absorption_percent": 13.6}, "ground_state": {"method": "r²SCAN+rVV10", "program": "dft", "energy_above_hull_meV_per_atom": 13, "magnetic_order": "none"}, "notes_on_the_results": {"notes": ["Every transition is moved up by 0.45 eV, which makes the least direct gap 1.80 eV, as in HSE06. The band gap in HSE06 is 1.45 eV, and without phonons nothing is absorbed between the two.", "The transition across r²SCAN+rVV10's least direct gap, at M, is forbidden or nearly so: its Kane energy 2|p|²/m is under 0.01 eV. The first transition at that point whose mean Kane energy is 1 eV or more lies 0.70 eV higher.", "Direct absorption that is under 1 per μm, but can still matter in a thick piece, begins at the least direct gap of 1.80 eV.", "Some polarisation reaches 1 per μm at 2.13 eV, and at 2.23 eV all of them do, a spread of 0.10 eV. By axis, it is first reached at 2.13 eV across c and 2.23 eV along c.", "Up to 9 eV, the mean ε₂, smoothed by 0.1 eV, has peaks of 5.9 at 3.3 eV, 14 at 4.7 eV and 13 at 5.8 eV.", "Light of 589 nm lies above the direct gap, so the index there is the real part of a complex one, which we haven't tested and which can change fast with the wavelength. The mean index rises by 0.3443 from 656 to 486 nm, for an Abbe number of 6.7, which doesn't count, since the crystal absorbs at or near those wavelengths.", "Sunlight (AM1.5G) offers 30.7 mA/cm² above the band gap of 1.45 eV, of which a film 500 nm thick on a mirror, with no reflection at its front, absorbs 13.0 by direct transitions. With only the radiative loss of a perfect absorber with that gap, a film's efficiency would be 13.6%. With so indirect a gap a real film also absorbs with a phonon's help, as silicon does, and could be far more efficient.", "Spin–orbit coupling, which is left out, narrows the band gap by 0.13 eV, but hardly changes the least direct one.", "The remaining notes are on the crystal's structure and ground state.", "Another structure of this formula, one from OQMD in space group Pmn2_1, lies 8 meV per atom below the crystal.", "At its size, the gap in r²SCAN+rVV10 is typically 20 to 40% too narrow, by our tests, and can be under half the real one."]}, "run_times": {"this_property": ["HSE06 single point with band energies (6 atoms, 147 k-points, bands at 6 k-points): 21 s on 16 vCPUs (AMD EPYC).", "r²SCAN+rVV10 single point with independent-particle optics (6 atoms, 192 k-points, 64 bands, k·p interpolation between the k-points): 24 s on 4 vCPUs (AMD EPYC).", "r²SCAN+rVV10 single point with independent-particle optics (6 atoms, 192 k-points, 1 k-point for the optics, 10 empty bands): 13 s on 4 vCPUs (AMD EPYC).", "Together these used 8.1 vCPU-minutes."]}}